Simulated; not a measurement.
{"formula": "SrGa2Si2O8", "space_group": "P2_1/c", "property": "point defect", "of": {"defect": "Ga on Sr's site"}, "method": {"name": "HSE06 supercell at one k-point, with the atoms held where r²SCAN left them after a search in PBEsol, and corrected for its size", "program": "VASP 6.6.1, with our DFT code for the band gap and the permittivities, and pydefect 0.10.1 for the correction"}, "notes": ["Charges from +1 to −1 were calculated, in a supercell of 104 atoms whose images lie 12.2 Å apart. There, at one mean-value k-point, away from Γ, VASP relaxed twelve defect structures with PBEsol, and then, with r²SCAN, the best at each charge that the defect held. A relaxation stops, often at its first step in the second functional, once it is predicted to gain under 4 meV more in the first or 8 meV in the second, and that gain is counted. One that runs out of steps may have up to 50 meV left. The size correction (after Kumagai and Oba) uses a static permittivity of 6.5 to 7.1 by axis.", "Only the nearest neighbours are listed, so longer bonds may be left out.", "The remaining notes are on the crystal's structure and ground state.", "The gap in r²SCAN is typically 20 to 30% too narrow, by our tests."], "caution": "Some of these results are doubtful; see the notes after them.", "structure": {"cell": {"a": 8.406, "b": 9.512, "c": 9.01, "beta": 90.72}, "sites": [["Sr", "4e", 0.2484, 0.0865, 0.1113], ["Ga", "4e", 0.0731, 0.6902, 0.0534], ["Ga", "4e", 0.4305, 0.0747, 0.7282], ["Si", "4e", 0.0595, 0.0817, 0.7435], ["Si", "4e", 0.4463, 0.7008, 0.062], ["O", "4e", 0.0115, 0.0689, 0.3098], ["O", "4e", 0.0593, 0.6285, 0.6232], ["O", "4e", 0.0635, 0.1932, 0.6074], ["O", "4e", 0.2365, 0.0741, 0.8197], ["O", "4e", 0.2747, 0.6441, 0.0067], ["O", "4e", 0.4261, 0.1965, 0.5727], ["O", "4e", 0.4382, 0.6363, 0.6193], ["O", "4e", 0.4842, 0.0985, 0.3058]], "relaxed_in": "r²SCAN", "starting_structure": "a calculated one from the Materials Project"}, "values": {"host_band_gap_eV": 5.97, "stable_charges": [1, 0, -1], "transition_levels": [{"charges": "+1/0", "above_valence_band_eV": 2.77, "below_conduction_band_eV": 3.2}, {"charges": "0/-1", "above_valence_band_eV": 3.12, "below_conduction_band_eV": 2.85}]}, "ground_state": {"method": "r²SCAN", "program": "our DFT code", "energy_above_hull_meV_per_atom": 0, "magnetic_order": "none"}, "notes_on_the_results": {"notes": ["VASP then ran HSE06 on three of the defect's structures and on the perfect cell, with the atoms held. Those are the states that were stable in r²SCAN or might become so, and the hybrid hasn't tested any other charge. The valence-band top is the perfect cell's highest level, moved by r²SCAN's step from its k-point to the true top, and the gap of 6.0 eV is HSE06's by our DFT code.", "As the Fermi level rises through the gap, the defect's charge goes from +1 to 0, then −1. (+1/0) lies 2.77 eV above the valence-band top and 3.20 eV below the conduction-band bottom. (0/−1) lies 3.12 eV above the valence-band top and 2.85 eV below the conduction-band bottom.", "Counting from the valence-band top, the study from r²SCAN's energies, in the same gap, has (+1/0) at 2.71 eV; (0/−1) at 3.28 eV.", "At a charge of +1, it has 5 O at 1.97 to 2.06 Å, where Sr had 7 O at 2.57 to 2.70 Å (of which 3 O are now 3.38 to 3.73 Å away), and lies 1.3 Å off the site. At a charge of 0, with one unpaired electron and 63% of the atoms' spin on one Ga, it has 3 O at 2.03 to 2.14 Å, where Sr had 7 O at 2.57 to 2.70 Å (of which 4 O are now 3.01 to 3.25 Å away), and lies 0.7 Å off the site. At a charge of −1, it has 7 O at 2.55 to 2.82 Å, where Sr had 7 O at 2.57 to 2.70 Å.", "HSE06 often makes so wide a gap too narrow, by a few tenths of an eV or, in the widest, by over 2 eV, so levels may lie further from one edge or both than is given, and one just inside the true gap may be missed.", "The remaining notes are on the crystal's structure and ground state.", "Learned potentials relaxed some other structures of this formula and put them higher, and DFT didn't calculate them, so one may still be lower."], "on_the_method": {"known_error": "This sort of defect wasn't checked systematically, but donors' levels deeper than 0.1 eV were 0.3 eV from measured ones on average, and anion vacancies' 0.5 eV."}}, "run_times": {"this_property": ["Our DFT code, r²SCAN single point (52 atoms, 16 k-points): 17 s on 16 vCPUs (Intel Xeon).", "Our DFT code, HSE06 single point (52 atoms, 8 k-points): 2.5 min on 32 vCPUs (Intel Xeon).", "Our DFT code, r²SCAN single point with band energies (52 atoms, 36 k-points, bands at 4 k-points): 33 s on 16 vCPUs (Intel Xeon).", "Our DFT code, r²SCAN DFPT Γ-point phonons, permittivity and Born charges with their ground state (52 atoms, 16 k-points, further k-points of its own for the field's response): 5.0 min on 16 vCPUs (Intel Xeon).", "pydefect, finite-size charge corrections, 13 runs: 2 to 3 s each on 4 vCPUs (AMD EPYC), summing to 32 s.", "Its runs, timed or not, include those on the perfect crystal, and the semilocal search for the defect's structures."]}}